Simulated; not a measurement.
{"formula": "MgTi2O4", "space_group": "I4_1/a", "property": "a calculation that gave no result", "of": {"calculation": "a core-hole calculation", "settings": {"element": "O", "functional": "r2scan+u"}}, "method": {"name": "a core-hole calculation in r²SCAN+U, for the crystal as relaxed in r²SCAN+U (U = 1.4 eV on Ti)", "program": "dft"}, "notes": ["The remaining notes are on the crystal's structure and ground state.", "r²SCAN+U can choose the wrong magnetic order, or give one to a crystal that really has none.", "A U can give moments to a compound with one d electron that really has none, as it does the metal SrVO₃, and VO₂, whose ions really pair.", "With a U, an order of the d orbitals can distort a crystal far more than it really does."], "structure": {"origin_choice": 2, "cell": {"a": 6.038, "c": 8.625}, "sites": [["Mg", "4a", 0, 0.25, 0.125], ["Ti", "8d", 0, 0, 0.5], ["O", "16f", 0.0116, 0.0211, 0.7442]], "relaxed_in": "r²SCAN+U (U = 1.4 eV on Ti)", "starting_structure": "a calculated one from the Materials Project"}, "ground_state": {"method": "r²SCAN+U", "program": "dft", "energy_above_hull_meV_per_atom": 0, "magnetic_order": "antiferromagnetic"}, "notes_on_the_results": {"notes": ["The DFT code gave no binding energy, since with the hole the supercell's moments or occupations changed by more than it allows for a hole.", "The remaining notes are on the crystal's structure and ground state.", "The crystal's relaxation began in space group Fd-3m with 14 atoms in the primitive cell, and didn't keep that symmetry."]}, "run_times": {"this_calculation": ["r²SCAN+U single point (28 atoms, 54 k-points, spin-polarised): 18 s on 16 vCPUs (AMD EPYC).", "PBEsol+U DFPT permittivity and Born charges with their ground state (28 atoms, 96 k-points, 384-point k-mesh for the field's response in a reduced basis, spin-polarised): 5.4 min on 16 vCPUs (AMD EPYC).", "pydefect, image-charge correction: 2 s on 4 vCPUs (Intel Xeon).", "r²SCAN+U ΔSCF core-level binding energy from a ground state and a core-hole run, with its final state rejected (56 atoms, 3×3×3 k-mesh, spin-polarised): 39 min on 16 vCPUs (AMD EPYC).", "Together these used 12 vCPU-hours."]}}